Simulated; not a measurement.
{"series": "Guests making the same hops into vacancies of amorphous Ru₄₆W₂₈N₂₆: hop 1, between sites of W", "what_changes": "the guest", "about": "These values are gathered from the members' own records, and the series may have further members that aren't given here. A pair of members is compared in the methods that have both. The methods disagree on it if two put it in opposite orders, each by more than any stated margin, and it's otherwise too close to tell if one is within that margin. Signs are counted likewise. A percentage is null where the mean size is within the margin. Agreement between methods doesn't show that they're right.", "quantities": [{"quantity": "the energy of putting the guest on that site, against both elements, in eV", "methods_and_checks": ["Plane-wave PAW DFT, on paths that a learned potential proposed, in cells of 100 to 120 atoms that learned potentials quenched. The other methods are single points on them, and PBEsol's and RPBE's are scaled to their own volumes. This sort of host hasn't been checked. In metallic glasses, changes between guests in the main method's mean activation over the host's own atom missed those in measured activation energies of diffusion by 105% of their size. Sites differ, and one guest's barriers in one host scatter by a median 60% of their mean."], "members": [{"member": "Li", "r²SCAN": 0.39, "PBEsol": 0.8, "RPBE": 0.38}, {"member": "Be", "r²SCAN": 0.23, "PBEsol": 0.5, "RPBE": 0.26}, {"member": "B", "r²SCAN": 1.06, "PBEsol": 1.18, "RPBE": 1.05}, {"member": "Na", "r²SCAN": 1.54, "PBEsol": 2.08, "RPBE": 1.69}, {"member": "Mg", "r²SCAN": -0.11, "PBEsol": 0.33, "RPBE": 0.02}, {"member": "Al", "r²SCAN": -0.47, "PBEsol": -0.26, "RPBE": -0.37}, {"member": "Si", "r²SCAN": 0.23, "PBEsol": 0.14, "RPBE": 0.27}, {"member": "P", "r²SCAN": 0.96, "PBEsol": 0.84, "RPBE": 1.04}, {"member": "K", "note": "With no vacancy beside it, the guest slid 1.5 Å off the site.", "r²SCAN": 2.75, "PBEsol": 2.9, "RPBE": 3.13}, {"member": "Ti", "r²SCAN": -1.82, "PBEsol": -1.61, "RPBE": -1.61}, {"member": "V", "r²SCAN": -0.98, "PBEsol": -0.83, "RPBE": -0.87}, {"member": "Cr"}, {"member": "Mn"}, {"member": "Fe"}, {"member": "Co"}, {"member": "Ni"}, {"member": "Cu", "r²SCAN": 1.26, "PBEsol": 1.37, "RPBE": 1.22}, {"member": "Zn", "r²SCAN": 0.92, "PBEsol": 1.28, "RPBE": 0.98}, {"member": "Ga", "note": "With no vacancy beside it, the guest slid 1.1 Å off the site.", "r²SCAN": 0.59, "PBEsol": 0.85, "RPBE": 0.67}, {"member": "Ge", "note": "With no vacancy beside it, the guest slid 1.3 Å off the site.", "r²SCAN": 1.17, "PBEsol": 1.19, "RPBE": 1.17}, {"member": "Y", "r²SCAN": -1.57, "PBEsol": -1.18, "RPBE": -1.29}, {"member": "Zr", "r²SCAN": -1.66, "PBEsol": -1.49, "RPBE": -1.49}, {"member": "Nb", "r²SCAN": -1.1, "PBEsol": -0.94, "RPBE": -0.97}, {"member": "Mo", "r²SCAN": -0.09, "PBEsol": -0.07, "RPBE": -0.08}, {"member": "Ru", "r²SCAN": 0.58, "PBEsol": 0.76, "RPBE": 0.58}, {"member": "Rh", "r²SCAN": 0.58, "PBEsol": 0.77, "RPBE": 0.59}, {"member": "Pd", "r²SCAN": 1.18, "PBEsol": 1.2, "RPBE": 1.12}, {"member": "Ag", "r²SCAN": 1.96, "PBEsol": 2.13, "RPBE": 1.93}, {"member": "In", "r²SCAN": 1.11, "PBEsol": 1.51, "RPBE": 1.37}, {"member": "Sn", "r²SCAN": 1.57, "PBEsol": 1.63, "RPBE": 1.62}, {"member": "Sb", "r²SCAN": 2.07, "PBEsol": 1.97, "RPBE": 2.04}, {"member": "La", "note": "With no vacancy beside it, the guest slid 1.6 Å off the site.", "r²SCAN": -0.68, "PBEsol": -0.58, "RPBE": -0.33}, {"member": "Hf", "r²SCAN": -1.75, "PBEsol": -1.55, "RPBE": -1.53}, {"member": "Ta", "r²SCAN": -1.21, "PBEsol": -1.04, "RPBE": -1.07}, {"member": "Re", "r²SCAN": 0.5, "PBEsol": 0.5, "RPBE": 0.5}, {"member": "Ir", "r²SCAN": 0.7, "PBEsol": 0.89, "RPBE": 0.71}, {"member": "Pt", "r²SCAN": 0.96, "PBEsol": 1.07, "RPBE": 0.98}, {"member": "Au", "r²SCAN": 1.88, "PBEsol": 2.03, "RPBE": 1.82}]}, {"quantity": "the guest's binding to the vacancy, positive where they attract, in eV", "methods_and_checks": ["Plane-wave PAW DFT, on paths that a learned potential proposed, in cells of 100 to 120 atoms that learned potentials quenched. The other methods are single points on them, and PBEsol's and RPBE's are scaled to their own volumes. This sort of host hasn't been checked. In metallic glasses, changes between guests in the main method's mean activation over the host's own atom missed those in measured activation energies of diffusion by 105% of their size. Sites differ, and one guest's barriers in one host scatter by a median 60% of their mean."], "members": [{"member": "Li", "note": "The pair falls from its start with hardly any barrier, so that is no resting place."}, {"member": "Be", "note": "The guest's places with and without the vacancy are 1.3 Å apart, so the difference between two sites might count as binding."}, {"member": "B", "note": "Beside the vacancy the guest led to an arrangement that is lower for the host's own atom too, and that gain would count as binding."}, {"member": "Na", "note": "The guest's places with and without the vacancy are 2.8 Å apart, so the difference between two sites would count as binding."}, {"member": "Mg", "r²SCAN": 0.1, "PBEsol": 0.37, "RPBE": 0.12}, {"member": "Al", "note": "Its record lists a doubt.", "r²SCAN": 0.27, "PBEsol": 0.34, "RPBE": 0.24}, {"member": "Si", "note": "The guest's places with and without the vacancy are 1.0 Å apart, so the difference between two sites might count as binding."}, {"member": "P", "note": "Its record lists a doubt.", "r²SCAN": 1.11, "PBEsol": 1.24, "RPBE": 1.03}, {"member": "K", "note": "The guest's places with and without the vacancy are 1.7 Å apart, so the difference between two sites might count as binding."}, {"member": "Ti", "r²SCAN": 0.04, "PBEsol": 0.12, "RPBE": 0.04}, {"member": "V", "r²SCAN": 0.08, "PBEsol": 0.1, "RPBE": 0.08}, {"member": "Cr"}, {"member": "Mn"}, {"member": "Fe"}, {"member": "Co"}, {"member": "Ni"}, {"member": "Cu", "note": "Its record lists a doubt.", "r²SCAN": 0.41, "PBEsol": 0.49, "RPBE": 0.4}, {"member": "Zn", "note": "The guest's places with and without the vacancy are 1.5 Å apart, so the difference between two sites might count as binding."}, {"member": "Ga", "note": "The guest's places with and without the vacancy are 1.9 Å apart, so the difference between two sites would count as binding."}, {"member": "Ge", "note": "The guest's places with and without the vacancy are 2.2 Å apart, so the difference between two sites would count as binding."}, {"member": "Y", "note": "The pair falls from its start with hardly any barrier, so that is no resting place."}, {"member": "Zr", "r²SCAN": -0.03, "PBEsol": 0.06, "RPBE": -0.05}, {"member": "Nb", "r²SCAN": -0.15, "PBEsol": -0.1, "RPBE": -0.13}, {"member": "Mo", "r²SCAN": 0.02, "PBEsol": 0.02, "RPBE": 0.01}, {"member": "Ru", "note": "Its record lists a doubt.", "r²SCAN": 0.15, "PBEsol": 0.33, "RPBE": 0.19}, {"member": "Rh", "note": "Its record lists a doubt.", "r²SCAN": 0.2, "PBEsol": 0.43, "RPBE": 0.24}, {"member": "Pd", "note": "Its record lists a doubt.", "r²SCAN": 0.41, "PBEsol": 0.53, "RPBE": 0.41}, {"member": "Ag", "note": "Its record lists a doubt.", "r²SCAN": 0.23, "PBEsol": 0.53, "RPBE": 0.24}, {"member": "In", "note": "The guest's places with and without the vacancy are 1.7 Å apart, so the difference between two sites might count as binding."}, {"member": "Sn", "note": "The guest's places with and without the vacancy are 1.3 Å apart, so the difference between two sites might count as binding."}, {"member": "Sb", "note": "The guest's places with and without the vacancy are 1.3 Å apart, so the difference between two sites might count as binding."}, {"member": "La", "note": "The guest's places with and without the vacancy are 2.3 Å apart, so the difference between two sites would count as binding."}, {"member": "Hf", "r²SCAN": -0.04, "PBEsol": 0.05, "RPBE": -0.05}, {"member": "Ta", "r²SCAN": -0.12, "PBEsol": -0.07, "RPBE": -0.11}, {"member": "Re", "r²SCAN": 0.34, "PBEsol": 0.29, "RPBE": 0.31}, {"member": "Ir", "note": "Its record lists a doubt.", "r²SCAN": 0.18, "PBEsol": 0.38, "RPBE": 0.22}, {"member": "Pt", "r²SCAN": 0.35, "PBEsol": 0.51, "RPBE": 0.39}, {"member": "Au", "note": "The guest's places with and without the vacancy are 1.3 Å apart, so the difference between two sites might count as binding."}]}, {"quantity": "the hop's barrier, in eV", "methods_and_checks": ["Plane-wave PAW DFT, on paths that a learned potential proposed, in cells of 100 to 120 atoms that learned potentials quenched. The other methods are single points on them, and PBEsol's and RPBE's are scaled to their own volumes. This sort of host hasn't been checked. In metallic glasses, changes between guests in the main method's mean activation over the host's own atom missed those in measured activation energies of diffusion by 105% of their size. Sites differ, and one guest's barriers in one host scatter by a median 60% of their mean."], "members": [{"member": "Li", "note": "The guest hardly rests at its start, as its path rises by under 0.05 eV, on the band or in the single points."}, {"member": "Be", "note": "Its record lists a doubt.", "r²SCAN": 0.55, "PBEsol": 0.47, "RPBE": 0.73}, {"member": "B", "note": "Its record lists a doubt.", "r²SCAN": 2.07, "PBEsol": 1.99, "RPBE": 1.94}, {"member": "Na", "note": "From both sites the guest relaxed to within 1 Å of one place, so it makes no hop between them."}, {"member": "Mg", "r²SCAN": 0.19, "PBEsol": 0.16, "RPBE": 0.25}, {"member": "Al", "note": "Its record lists a doubt.", "r²SCAN": 0.31, "PBEsol": 0.34}, {"member": "Si", "note": "Its record lists a doubt.", "r²SCAN": 1.05, "PBEsol": 0.93, "RPBE": 1.22}, {"member": "P", "note": "Its record lists a doubt.", "r²SCAN": 2.53, "PBEsol": 2.52, "RPBE": 2.43}, {"member": "K", "note": "From both sites the guest relaxed to within 1 Å of one place, so it makes no hop between them."}, {"member": "Ti", "r²SCAN": 0.71, "PBEsol": 0.67, "RPBE": 0.78}, {"member": "V", "r²SCAN": 0.81, "PBEsol": 0.73, "RPBE": 0.85}, {"member": "Cr"}, {"member": "Mn"}, {"member": "Fe"}, {"member": "Co"}, {"member": "Ni"}, {"member": "Cu", "note": "Its record lists a doubt.", "r²SCAN": 0.79, "PBEsol": 0.75, "RPBE": 0.85}, {"member": "Zn", "note": "Its record lists a doubt.", "r²SCAN": 0.89, "PBEsol": 0.88, "RPBE": 1.14}, {"member": "Ga", "note": "Its record lists a doubt.", "r²SCAN": 0.3, "PBEsol": 0.26, "RPBE": 0.36}, {"member": "Ge", "note": "Its record lists a doubt.", "r²SCAN": 0.39, "PBEsol": 0.31, "RPBE": 0.41}, {"member": "Y", "note": "The guest hardly rests at its start, as its path rises by under 0.05 eV, on the band or in the single points."}, {"member": "Zr", "r²SCAN": 0.47, "PBEsol": 0.43, "RPBE": 0.59}, {"member": "Nb", "r²SCAN": 0.75, "PBEsol": 0.66, "RPBE": 0.85}, {"member": "Mo", "r²SCAN": 1.02, "RPBE": 1.09}, {"member": "Ru", "note": "Its record lists a doubt.", "r²SCAN": 1.43, "PBEsol": 1.37, "RPBE": 1.52}, {"member": "Rh", "note": "Its record lists a doubt.", "r²SCAN": 1.04, "PBEsol": 0.94, "RPBE": 1.09}, {"member": "Pd", "note": "Its record lists a doubt.", "r²SCAN": 0.91, "PBEsol": 0.94, "RPBE": 0.97}, {"member": "Ag", "note": "Its record lists a doubt.", "r²SCAN": 0.76, "RPBE": 0.81}, {"member": "In", "note": "Its record lists a doubt.", "r²SCAN": 2.17, "PBEsol": 2.1, "RPBE": 2.05}, {"member": "Sn", "note": "Its record lists a doubt.", "r²SCAN": 2.19, "PBEsol": 2.01, "RPBE": 2.18}, {"member": "Sb", "note": "Its record lists a doubt.", "PBEsol": 0.85, "RPBE": 1.04}, {"member": "La", "note": "From both sites the guest relaxed to within 1 Å of one place, so it makes no hop between them."}, {"member": "Hf", "r²SCAN": 0.58, "PBEsol": 0.51, "RPBE": 0.68}, {"member": "Ta", "r²SCAN": 0.87, "PBEsol": 0.78, "RPBE": 0.97}, {"member": "W", "r²SCAN": 1.16, "PBEsol": 1.02, "RPBE": 1.23}, {"member": "Re", "r²SCAN": 1.37, "PBEsol": 1.25, "RPBE": 1.51}, {"member": "Ir", "note": "Its record lists a doubt.", "r²SCAN": 1.5, "PBEsol": 1.45, "RPBE": 1.53}, {"member": "Pt", "r²SCAN": 1.2, "PBEsol": 1.19, "RPBE": 1.23}, {"member": "Au", "r²SCAN": 0.89, "PBEsol": 0.94, "RPBE": 0.91}]}, {"quantity": "the energy of forming the vacancy beside the guest and making the hop, over that for the host's own atom, in eV", "methods_and_checks": ["Plane-wave PAW DFT, on paths that a learned potential proposed, in cells of 100 to 120 atoms that learned potentials quenched. The other methods are single points on them, and PBEsol's and RPBE's are scaled to their own volumes. This sort of host hasn't been checked. In metallic glasses, changes between guests in the main method's mean activation over the host's own atom missed those in measured activation energies of diffusion by 105% of their size. Sites differ, and one guest's barriers in one host scatter by a median 60% of their mean."], "members": [{"member": "Li", "note": "The guest hardly rests at its start, as its path rises by under 0.05 eV, on the band or in the single points."}, {"member": "Be", "note": "The guest's places with and without the vacancy are 1.3 Å apart, so the difference between two sites might count as binding."}, {"member": "B", "note": "Beside the vacancy the guest led to an arrangement that is lower for the host's own atom too, and that gain would count as binding."}, {"member": "Na", "note": "From both sites the guest relaxed to within 1 Å of one place, so it makes no hop between them."}, {"member": "Mg", "r²SCAN": -1.07, "PBEsol": -1.24, "RPBE": -1.11}, {"member": "Al", "note": "Its record lists a doubt.", "r²SCAN": -1.12, "PBEsol": -1.02, "RPBE": -0.93}, {"member": "Si", "note": "The guest's places with and without the vacancy are 1.0 Å apart, so the difference between two sites might count as binding."}, {"member": "P", "note": "Its record lists a doubt.", "r²SCAN": 0.25, "PBEsol": 0.26, "RPBE": 0.17}, {"member": "K", "note": "From both sites the guest relaxed to within 1 Å of one place, so it makes no hop between them."}, {"member": "Ti", "r²SCAN": -0.49, "PBEsol": -0.47, "RPBE": -0.49}, {"member": "V", "r²SCAN": -0.44, "PBEsol": -0.4, "RPBE": -0.45}, {"member": "Cr"}, {"member": "Mn"}, {"member": "Fe"}, {"member": "Co"}, {"member": "Ni"}, {"member": "Cu", "note": "Its record lists a doubt.", "r²SCAN": -0.78, "PBEsol": -0.76, "RPBE": -0.77}, {"member": "Zn", "note": "The guest's places with and without the vacancy are 1.5 Å apart, so the difference between two sites might count as binding."}, {"member": "Ga", "note": "The guest's places with and without the vacancy are 1.9 Å apart, so the difference between two sites would count as binding."}, {"member": "Ge", "note": "The guest's places with and without the vacancy are 2.2 Å apart, so the difference between two sites would count as binding."}, {"member": "Y", "note": "The guest hardly rests at its start, as its path rises by under 0.05 eV, on the band or in the single points."}, {"member": "Zr", "r²SCAN": -0.66, "PBEsol": -0.65, "RPBE": -0.6}, {"member": "Nb", "r²SCAN": -0.26, "PBEsol": -0.25, "RPBE": -0.24}, {"member": "Mo", "r²SCAN": -0.15, "PBEsol": -0.14, "RPBE": -0.16}, {"member": "Ru", "note": "Its record lists a doubt.", "r²SCAN": 0.12, "PBEsol": 0.02, "RPBE": 0.09}, {"member": "Rh", "note": "Its record lists a doubt.", "r²SCAN": -0.32, "PBEsol": -0.51, "RPBE": -0.38}, {"member": "Pd", "note": "Its record lists a doubt.", "r²SCAN": -0.66, "PBEsol": -0.61, "RPBE": -0.67}, {"member": "Ag", "note": "Its record lists a doubt.", "r²SCAN": -0.64, "PBEsol": -0.65, "RPBE": -0.66}, {"member": "In", "note": "The guest's places with and without the vacancy are 1.7 Å apart, so the difference between two sites might count as binding."}, {"member": "Sn", "note": "The guest's places with and without the vacancy are 1.3 Å apart, so the difference between two sites might count as binding."}, {"member": "Sb", "note": "The guest's places with and without the vacancy are 1.3 Å apart, so the difference between two sites might count as binding."}, {"member": "La", "note": "From both sites the guest relaxed to within 1 Å of one place, so it makes no hop between them."}, {"member": "Hf", "r²SCAN": -0.55, "PBEsol": -0.56, "RPBE": -0.51}, {"member": "Ta", "r²SCAN": -0.17, "PBEsol": -0.17, "RPBE": -0.16}, {"member": "Re", "r²SCAN": -0.13, "PBEsol": -0.06, "RPBE": -0.03}, {"member": "Ir", "note": "Its record lists a doubt.", "r²SCAN": 0.16, "PBEsol": 0.05, "RPBE": 0.08}, {"member": "Pt", "r²SCAN": -0.32, "PBEsol": -0.34, "RPBE": -0.39}, {"member": "Au", "note": "The guest's places with and without the vacancy are 1.3 Å apart, so the difference between two sites might count as binding."}]}]}